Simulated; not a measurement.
{"formula": "TiMn2Ir3", "space_group": "Cmmm", "property": "Bader charges", "method": {"name": "r²SCAN, with Bader's analysis of the density", "program": "our DFT code", "known_error": "In our tests on over 100 crystals, our DFT code's and VASP's mean charges of an element differed by 0.01 e in the median, and by about 0.3 e at most, in perchlorates, where our DFT code's match a calculation with all the electrons."}, "notes": ["A Bader charge is not an oxidation state: in a salt it's usually smaller, and in an alloy it also counts how the atoms share the space.", "Our own script averages the atoms' charges, and gives any maximum of the density on a bond between two like atoms of a non-metal or metalloid to those atoms.", "Electrons between the atoms, as in an electride, count as an atom's unless the density has a maximum there.", "The values leave out spin–orbit coupling.", "The remaining notes are on the crystal's structure and ground state.", "r²SCAN can give a metal moments that are too large, or that the real one lacks, and can choose the wrong order.", "r²SCAN's large moments on Mn made several metals' volumes over 5% too large in our tests."], "structure": {"cell": {"a": 4.343, "b": 13.018, "c": 6.096}, "sites": [["Ti", "4i", 0, 0.3361, 0], ["Mn", "2a", 0, 0, 0], ["Mn", "2d", 0, 0, 0.5], ["Mn", "4j", 0, 0.3324, 0.5], ["Ir", "4l", 0, 0.5, 0.2501], ["Ir", "8n", 0, 0.1677, 0.2452]], "relaxed_in": "r²SCAN", "starting_structure": "a calculated one from the Alexandria database"}, "values": {"mean_charges_e": {"Ti": 1.63, "Mn": 0.93, "Ir": -1.16}, "mean_basin_volumes_Å3": {"Ti": 8.4, "Mn": 9.7, "Ir": 19.5}}, "ground_state": {"method": "r²SCAN", "program": "our DFT code", "energy_above_hull_meV_per_atom": 21, "magnetic_order": "ferromagnetic"}, "run_times": {"this_property": ["Our DFT code, r²SCAN single point with Bader charges (12 atoms, 540 k-points, spin-polarised): 46 s on 16 vCPUs (Intel Xeon)."]}}